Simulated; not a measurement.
{"material": "amorphous Al₆₅Ti₁₉La₁₆ oxide", "nominal_atomic_percent": {"Al": 25.05, "La": 6.17, "O": 61.46, "Ti": 7.32}, "how_its_cells_were_made": "The learned potential PET-MAD-S 1.6 cooled 6 melts of about 97 atoms (starting temperature 2800 to 3600 K) at 62 to 80 K/ps, with its pressure corrected to DFT's, to 45% of their starting temperature, and then to 300 K in a few ps. VASP, in r²SCAN+rVV10 without spin, then relaxed each glass's atoms and volume at 0 K. Springs kept the hot anions from pairing. So fast a quench leaves more disorder than a real glass has, and the composition may really crystallise or unmix.", "cell": "Number 3 of 6. One cell's values scatter about the glass's.", "atoms_in_the_cell": {"Al": 24, "La": 6, "O": 59, "Ti": 7}, "structure": {"method": "A learned potential's quench, last relaxed in r²SCAN+rVV10 by our DFT code.", "cubic_cell_side_angstrom": 10.484, "positions_angstrom": {"Al": [[7.39, 5.35, 4.6], [1.7, 2.81, 1.29], [6.92, 0.63, 0.19], [4.64, 3.92, 5.11], [10.47, 7.84, 9.86], [8.53, 7.91, 6.15], [9.35, 5.15, 6.99], [7.9, 2.61, 6.17], [7.09, 2.54, 3.26], [3.98, 3.89, 2.51], [8.54, 0.04, 4.51], [6.29, 3.89, 0.13], [10.32, 10.22, 7.28], [7.99, 8.75, 8.93], [3.66, 1.44, 3.88], [1.07, 7.48, 7.09], [3.03, 8.43, 9.38], [0.77, 0.1, 10.26], [9.59, 1.02, 1.88], [7.74, 6.06, 9.75], [1.67, 4.84, 7.87], [0.37, 2.69, 6.4], [5.8, 2.82, 8.27], [1.92, 10.41, 5.61]], "La": [[2.03, 9.02, 2.37], [5.56, 9.92, 6.84], [1.25, 5.77, 4.16], [8.89, 7.95, 2.54], [5.37, 6.32, 7.66], [9.38, 2.71, 9.47]], "O": [[0.43, 7.86, 3.51], [8.06, 4.34, 5.88], [8.99, 9.7, 6.02], [8.71, 7.48, 10.13], [5.02, 0.37, 4.25], [3.67, 4.93, 3.98], [6.78, 1.16, 2.15], [5.07, 0.6, 0.49], [7.48, 4.31, 3.18], [0.57, 1.0, 5.99], [9.69, 8.94, 8.44], [5.72, 5.41, 5.23], [2.6, 2.4, 10.32], [4.48, 1.62, 8.45], [3.01, 2.36, 2.51], [7.94, 4.66, 0.38], [9.3, 2.42, 7.18], [4.63, 3.64, 6.89], [8.93, 2.5, 2.55], [9.59, 10.31, 3.14], [2.75, 5.18, 9.19], [2.07, 6.1, 6.66], [0.29, 0.77, 8.72], [1.79, 3.07, 7.47], [7.87, 1.67, 4.7], [3.01, 7.32, 3.65], [0.09, 3.61, 0.92], [3.2, 2.59, 5.17], [6.83, 2.34, 9.87], [2.53, 10.04, 10.01], [6.85, 9.05, 1.3], [5.74, 4.4, 9.05], [3.44, 7.45, 0.37], [7.97, 5.56, 8.12], [10.47, 4.74, 8.34], [4.5, 9.08, 2.19], [8.75, 0.77, 0.37], [2.4, 0.15, 3.99], [5.32, 2.91, 3.8], [4.96, 7.89, 5.55], [0.16, 4.26, 5.69], [0.24, 9.12, 0.57], [0.71, 6.52, 0.43], [6.95, 10.09, 9.16], [2.43, 4.6, 1.67], [6.19, 6.88, 10.08], [0.8, 1.15, 1.25], [8.07, 6.95, 4.73], [4.33, 8.44, 8.26], [5.83, 6.82, 2.63], [3.27, 0.41, 6.63], [1.15, 9.11, 6.49], [1.48, 7.77, 8.8], [7.26, 8.09, 7.39], [7.24, 9.43, 4.0], [9.75, 5.6, 2.81], [9.93, 6.87, 6.59], [6.62, 1.91, 7.06], [5.17, 4.09, 1.34]], "Ti": [[3.33, 2.23, 6.97], [9.09, 4.26, 1.93], [5.95, 10.11, 2.87], [2.34, 5.86, 0.31], [3.7, 1.05, 10.02], [4.65, 6.83, 4.15], [5.48, 7.81, 1.15]]}}, "density": {"method": "The volume that VASP's r²SCAN+rVV10 gave after the learned potential's quench.", "known_error": "It was 4% from the measured density (root mean square) in 45 oxide glasses and dense films.", "g_per_cm3": 3.98}, "thermal_conductivity": {"method": "Calculated by the harmonic theory of Allen and Feldman, in r²SCAN+rVV10 without spin, by our plane-wave PAW DFT code. That relaxed the cell's atoms again at its volume, to 0.003 eV/Å, and found its force constants by perturbation theory, at 500 eV and Γ. They were interpolated to 4×4×4 wavevectors, with the long-ranged forces of the Born charges. A mode's diffusivity sums its couplings to the others by the heat flux, and we gave that sum's delta function a Gaussian's standard deviation of 1.4 meV, which is four spacings of the lower half of the modes. The modes have Bose–Einstein statistics, and the structure is frozen at every temperature. Anharmonicity, the long free paths of sound waves, any electrons' heat and a film's interfaces are left out.", "known_error": "It usually reads low, and it failed its check on films. For about 55 bulk oxide glasses at room temperature, it gave a median 0.8 of the measured value, and 0.65 to 1.1 for eight in ten. About a quarter of those were measured as diffusivities, which we multiplied by our own heat capacities. For 19 oxide and nitride films the median was 0.8 too, but that range was 0.5 to 1.6, and it predicted the changes between one laboratory's films no better than assuming none. In–Zn and In–Ga–Zn oxides read 0.45 to 0.75, and no oxide of Hf or Zr could be checked. Other temperatures are nearly unchecked, and the cold values can be much lower still, as Si₃N₄'s was at 100 K.", "at_300_k_w_per_m_k": 1.11, "along_x_y_and_z_at_300_k_w_per_m_k": [1.08, 1.23, 1.03], "by_temperature_w_per_m_k": {"100 K": 0.482, "150 K": 0.717, "200 K": 0.892, "250 K": 1.02, "300 K": 1.11, "400 K": 1.23, "500 K": 1.3, "600 K": 1.35}}, "dielectric_response": {"method": "Perturbation theory in r²SCAN+rVV10 by our DFT code, on a shifted 2×2×2 mesh, with the ions' part from the harmonic modes at Γ. One soft mode can dominate that part in a cell.", "known_error": "These weren't themselves checked against measurements. In 356 oxide cells both constants were a median 2% above those of a method in VASP, whose static constant erred by about 25% against measured oxides. That one was 1.6 to 1.8 times too high for five of nine films with much La or Zr, and only 0.4 to 0.6 of the four highest measured constants, those of Nb₂O₅, SrTa₂O₆, LaLuO₃ and a bismuth borate.", "electronic_dielectric_constant": 3.5, "static_dielectric_constant": 15.4, "mean_born_charges_e": {"Al": 2.86, "La": 4.18, "O": -2.07, "Ti": 4.03}}, "run_times": ["r²SCAN+rVV10 relaxation, perturbation theory with a field and Allen–Feldman sums in our DFT code (96 atoms): 369 s on 16 vCPUs (AMD EPYC)."]}